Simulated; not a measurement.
{"formula": "CaYAuTe3", "space_group": "Cmcm", "property": "Mössbauer parameters", "of": {"nucleus": "197Au"}, "method": {"name": "r²SCAN+rVV10", "program": "dft", "known_error": "Those of linear gold(I) were 11 to 38% too small, and those of square-planar gold(III) up to 1.9 mm/s off, most of all where the measured one is near zero."}, "notes": ["Spin–orbit coupling is left out, which can move the gradients at and beside Au and Te. In our tests it moved some heavy elements' by next to nothing, and Bi's in Bi₂Se₃ by over half.", "The remaining notes are on the crystal's structure and ground state.", "Without spin–orbit coupling, a narrow gap in r²SCAN+rVV10 of a compound of Sb, Te, Hg or Tl can be too wide as well as too narrow.", "With spin–orbit coupling a gap in r²SCAN+rVV10 is usually too narrow, so it needn't be nearer the real one than the gap without."], "values": {"sites": {"Au": {"isomer_shift_mm_per_s": null, "quadrupole_splitting_mm_per_s": 0.88, "Vzz_1e21_V_per_m2": 7.86, "asymmetry": 0.6, "Vzz_axis": "along a"}}}, "structure": {"cell": {"a": 4.254, "b": 14.389, "c": 11.301}, "sites": [["Ca", "4c", 0, 0.2287, 0.25], ["Y", "4a", 0, 0, 0], ["Au", "4c", 0, 0.5304, 0.25], ["Te", "4c", 0, 0.9028, 0.25], ["Te", "8f", 0, 0.3523, 0.5593]], "relaxed_in": "r²SCAN+rVV10", "starting_structure": "a calculated one from the Alexandria database"}, "ground_state": {"method": "r²SCAN+rVV10", "program": "dft", "energy_above_hull_meV_per_atom": 51, "magnetic_order": "none"}, "notes_on_the_results": {"notes": ["The parameters are for atoms at rest. Velocities are for the γ ray of 77.3 keV. The splitting has the sign of eQVzz, for the ground level's tabulated quadrupole moment Q of +547 mb (Stone, IAEA, INDC(NDS)-0833, 2021).", "At Au the isomer shift comes out as −0.27 mm/s.", "By Löwdin's projections in the DFT code, Au's d orbitals hold 9.76 electrons, and dxy + dx²−y² − (dxz + dyz)/2 − dz² is −0.02, with z along the axis of Vzz. These counts move charge from anions to cations, so they compare only between sites with like neighbours, and to about 0.03 electron. A positive imbalance makes Vzz more positive, but uneven p orbitals, which aren't counted, often outweigh it.", "The isomer shift is against a source in Pt, from the density at the nucleus by a straight line that is fitted to the measured shifts of 12 sites. It misses those by nearly a fifth of their range, so the shift isn't given as a value."]}, "run_times": {"this_property": ["r²SCAN+rVV10 single point with electric field gradients (12 atoms, 108 k-points): 41 s on 4 vCPUs (Intel Xeon).", "r²SCAN+rVV10 single point (12 atoms, 108 k-points): 25 s on 4 vCPUs (AMD EPYC).", "Together these used 4.4 vCPU-minutes."]}}